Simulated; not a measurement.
{"formula": "MgBeTe2", "space_group": "I-42d", "property": "Pockels effect", "method": {"name": "r²SCAN perturbation theory for χ⁽²⁾, the Raman tensors and the Born charges, and r²SCAN+rVV10 finite displacements for the vibrations at Γ, in a clamped cell at 0 K and at low optical frequency", "program": "The DFT code, with our own scripts for combining those by Veithen, Gonze and Ghosez's formula", "known_error": "In our tests on ten bulk crystals with gaps over 1.5 eV in r²SCAN, a main entry was typically 16% from the measured one and 0.6 to 1.3 times it, but three or four times off against films of AlN and GaN, and other entries were rougher."}, "notes": ["r is in Voigt's notation, with x, y and z along a, b and c. Symmetry gives the entries that aren't listed, and all change sign in the inverted crystal.", "Each largest value is over all polarisations of the light and directions of the field. The field's sense, which isn't given, is the one that makes r positive, and its parts' signs follow that.", "A field E changes the refractive index n by −n³rE/2.", "The values leave out spin–orbit coupling.", "The remaining notes are on the crystal's structure and ground state.", "The gap in r²SCAN+rVV10 is typically 20 to 30% too narrow, by our tests.", "With spin–orbit coupling a gap in r²SCAN+rVV10 is usually too narrow, so it needn't be nearer the real one than the gap without."], "structure": {"cell": {"a": 6.129, "c": 11.684}, "sites": [["Mg", "4a", 0, 0, 0], ["Be", "4b", 0, 0, 0.5], ["Te", "8d", 0.294, 0.25, 0.125]], "relaxed_in": "r²SCAN+rVV10", "starting_structure": "a calculated one, made by putting other elements into a structure from the Materials Project or the Crystallography Open Database and relaxing it with the learned potential PET-OMat"}, "values": {"largest_r_pm_per_V": 0.66, "largest_n3r_pm_per_V": 9.59, "largest_n3r_over_the_permittivity_along_the_field_pm_per_V": 1.19, "of_the_largest_r": {"light_polarised": "at θ = 70° from z and φ = 45° from x", "field": "at θ = 29° from z and φ = 45° from x", "electrons_part_pm_per_V": 1.27, "ions_part_pm_per_V": -0.61, "clamped_permittivity_along_the_field": 8.06, "vibrations_that_give_most": [{"frequency_cm-1": 402, "part_pm_per_V": -0.45, "kinetic_energy": "93% on Be"}, {"frequency_cm-1": 98, "part_pm_per_V": 0.19, "kinetic_energy": "85% on Te and 12% on Mg"}, {"frequency_cm-1": 232, "part_pm_per_V": -0.14, "kinetic_energy": "79% on Mg and 21% on Te"}]}, "r_pm_per_V": {"r63": -0.65, "r41": -0.49}, "electrons_parts_pm_per_V": {"r63": -1.17, "r41": -1.18}, "ions_parts_pm_per_V": {"r63": 0.52, "r41": 0.69}, "refractive_indices_for_light_polarised": {"across c": 2.447, "along c": 2.431}}, "ground_state": {"method": "r²SCAN+rVV10", "program": "dft", "energy_above_hull_meV_per_atom": 38, "magnetic_order": "none"}, "notes_on_the_results": {"notes": ["The electrons' response keeps r²SCAN's own gap, which is about 2.5 eV on its k-mesh, though a mesh can miss the band edges. The cell is clamped, as above its acoustic resonances, so the part that a piezoelectric strain adds is left out.", "The product n³r is largest for about the same light and field as r.", "The ratio of n³r to the clamped permittivity along the field is largest for about the same light and field as r."]}, "run_times": {"this_property": ["r²SCAN DFPT Raman tensors and χ⁽²⁾ with their ground state (8 atoms, 4×4×4 k-mesh, 7×7×7 k-mesh for the density and further k-points of its own for the field's response): 84 s on 16 vCPUs (AMD EPYC).", "r²SCAN+rVV10 finite-difference Γ-point phonons with their ground state (8 atoms, 75 k-points): 2.0 min on 4 vCPUs (Intel Xeon 6975P-C).", "r²SCAN DFPT permittivity and Born charges with their ground state (8 atoms, 75 k-points, further k-points of its own for the field's response): 8 s on 16 vCPUs (AMD EPYC).", "Together these used 33 vCPU-minutes."]}}